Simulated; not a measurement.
{"formula": "NaReH2Cl8", "space_group": "P-1", "property": "magnetic ordering temperature, exchange couplings and magnons", "method": {"name": "r²SCAN+rVV10 fit to collinear orders' energies, with a classical Monte Carlo", "program": "The DFT code and UppASD 6.0.2", "known_error": "On insulators in our tests, it came within a quarter of the measured ordering temperature for 8 of 17, and was mostly too high."}, "notes": ["These values belong to the calculated collinear order, which may well not be the real one, and another order would have others.", "The couplings are from the energies of collinear orders, with the relaxed crystal held. 14 runs were made, in cells of up to 24 atoms. The k-meshes have 32 to 40 points.", "The magnons are from linear spin-wave theory without anisotropy.", "The Curie–Weiss temperature is much rougher than an ordering temperature, and can have the wrong sign where couplings compete.", "A coupling's neighbours are the number of such pairs that an atom of its first site has, on average.", "With the same couplings, quantum spins S would have mean-field and Curie–Weiss temperatures (S + 1)/S times as large as these classical ones.", "The values leave out spin–orbit coupling.", "The remaining notes are on the crystal's structure and ground state.", "The crystal's structure is within 0.1 Å of space group C2/m.", "Without a U, the gap in r²SCAN+rVV10 of a compound with moments on an open d shell can be several times too narrow.", "The magnetic orders were compared without spin–orbit coupling, which is strong on Re, and can change which is lowest.", "r²SCAN+rVV10 can choose the wrong magnetic order, or give one to a crystal that really has none."], "caution": "Some of these results are doubtful; see the notes after them.", "structure": {"cell": {"a": 6.053, "b": 6.068, "c": 7.676, "alpha": 88.72, "beta": 87.92, "gamma": 73.86}, "sites": [["Na", "1a", 0, 0, 0], ["Re", "1b", 0, 0, 0.5], ["H", "2i", 0.2815, 0.2878, 0.1867], ["Cl", "2i", 0.2328, 0.7753, 0.2872], ["Cl", "2i", 0.2368, 0.2373, 0.4946], ["Cl", "2i", 0.2255, 0.769, 0.7125], ["Cl", "2i", 0.2898, 0.2903, 0.0174]], "relaxed_in": "r²SCAN+rVV10", "starting_structure": "a calculated one from the Alexandria database"}, "values": {"neel_temperature_K": 44, "mean_field_temperature_K": 70, "curie_weiss_temperature_K": 64, "model_keeps_the_order": true, "magnon_bandwidth_meV": 28, "fastest_magnon_speed_km_per_s": 2.7, "slowest_magnon_speed_km_per_s": 0.85, "mean_spins_with_what_they_induce_μB": {"Re": 2.0}, "chief_couplings": [{"pair": "Re–Re", "distance_Å": 6.05, "neighbours": 2, "spins": "parallel", "J_meV": 4.01}, {"pair": "Re–Re", "distance_Å": 6.07, "neighbours": 2, "spins": "parallel", "J_meV": 2.69}, {"pair": "Re–Re", "distance_Å": 7.28, "neighbours": 2, "spins": "parallel", "J_meV": 1.94}, {"pair": "Re–Re", "distance_Å": 7.68, "neighbours": 2, "spins": "opposed", "J_meV": -0.36}]}, "ground_state": {"method": "r²SCAN+rVV10", "program": "dft", "energy_above_hull_meV_per_atom": 10, "magnetic_order": "antiferromagnetic", "kind_of_order_is_decided_in_this_method": false}, "notes_on_the_results": {"notes": ["They are fitted to E = −Σ J e·e over pairs of unit vectors, so a positive J favours parallel spins. There are 4 couplings, out to 7.7 Å, which take in those of longer bonds. The fit misses the energies by 0.37 meV per spin, where those energies span 14 meV per spin. So large a misfit could hide weak couplings that matter, so the results are rough.", "All of one atom's couplings add up to: Re +18.0 meV. In such a sum each counts as positive where it favours this order. In the model, parallel spins lie 0.73 meV per spin above this order, with the structure held.", "In the model this order is stable against every small turn, so no spiral, canting or other order lies lower.", "The remaining notes are on the crystal's structure and ground state.", "The crystal's relaxation moved far from the starting structure.", "The magnetic order is undecided, since the lowest states are too close to rank with confidence."]}, "run_times": {"this_property": ["r²SCAN+rVV10 single point, 14 runs (24 atoms, spin-polarised): from 15 s to 33 s (both of those: 36 k-points) on 16 vCPUs (Intel Xeon), summing to 5.2 min.", "UppASD, classical Heisenberg Monte Carlo temperature scan with the model's ground state and spin waves (2 spins and 8 couplings per cell, supercells of some thousands of spins): 29 s on 16 vCPUs (AMD EPYC).", "Together these used 91 vCPU-minutes."]}}